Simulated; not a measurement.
{"property": "hyperfine couplings of a paramagnetic defect, as ESR and ENDOR would see them", "host": "rutile GeO₂", "formula": "GeO2", "defect": "Mo on a site of Ge", "symbol": "Mo_Ge", "charge": -1, "spin_S": "3/2", "method": "Every coupling is calculated by DFT, and not measured, in the plane-wave PAW program VASP 6.6.1 (a patched build), with the tensors as in Szász, Hornos, Marsman and Gali (Phys. Rev. B 88, 075202). Each is under its method's name: the screened hybrid HSE06; DD-PBE0, an unscreened hybrid with a share of 1/ε∞ = 0.249 of exact exchange (with ε∞ from r²SCAN in our DFT code); the meta-GGA r²SCAN; or the GGA PBEsol. With less exact exchange a trapped carrier tends to spread further. The cell has 144 sites, on r²SCAN's lattice from our DFT code, with one mean-value k-point, a cutoff of 400 eV and the PAW files Ge_d_GW, Mo_sv_GW and O. The starting structure and the spin came from an earlier search over sites, shapes and spins, in r²SCAN and HSE06 in our DFT code. HSE06 relaxed it at that spin, aiming at forces under 0.05 eV/Å. Each method was then made self-consistent at that one structure and spin, from HSE06's orbitals. To show the one k-point's error, which is probably smaller in the hybrids, PBEsol was also run on a 2×2×2 Monkhorst–Pack mesh. The contact term includes VASP's perturbative term for the core's polarisation at Mo and O, which VASP finds with a GGA's potential in every method. It leaves out the frozen core's polarisation at Ge. No zero-field splitting is given, since this method can't give one for spins on heavier atoms or on separate anions. The calculation is scalar-relativistic, with no spin–orbit coupling, and so has no g shift and no orbital term. It has no vibrations either. Nuclear spins, moments and abundances are from EasySpin's table, after Stone (IAEA INDC(NDS)-0658 and 0650).", "lab_check": "For transition-metal guests' own nuclei, the method missed its check against 28 measured couplings: HSE06's median error in a coupling's size was 39%, with 8 within 30%. DD-PBE0's was 39%, r²SCAN's 51% and PBEsol's 48%. Even the 16 d³ and d⁵ ions of V to Fe, which have little orbital moment, were all too small in size in HSE06, by 30 to 57%. The 5 d⁷ and d⁸ ions of Co, Ni and Cu, whose orbital term is left out, were all too large, by 15 to 216%. For nuclei other than transition-metal guests' own, the method passed its check against 73 measured couplings of 45 centres: HSE06's median error in a coupling's size was 7%, with 65 within 30%. DD-PBE0's was 7%, r²SCAN's 10% and PBEsol's 19%. HSE06's median error in 16 measured quadrupole couplings' sizes was 8%, and 58 of 71 centres had the point group of their source's model. Signs weren't checked, and many of the measured values were read from abstracts or from others' tables. Another 8 measured centres have no finished calculation.", "known_error": "In tests in HSE06 on a few centres, the largest coupling of the atom with the most spin changed by up to 7% in a cell twice as large (5 centres, in SiC, AlN, Si₃N₄ and HfO₂), by up to 3% with a higher cutoff and finer grids (9 centres), and by under 1% when relaxed further (10). In the first two of those tests, weaker couplings changed by up to 11% and 6%. All of those were at the Γ point. For five more centres in smaller cells of InGaZnO₄, In₂O₃ and ZnO, three of them at a mean-value point, the higher cutoff and finer grids changed none by over 4%. In narrower gaps the spin reaches further, and the errors are larger: for Se⁺ in Si, in PBEsol, 512 sites on a mesh changed the nearest Si's coupling by about 20%, and a weaker one by over a factor of two. Each PAW file was tested on a few small radicals or free ions, against all-electron X2C in PySCF in the same functional, with the coupling's operator by our own code. Each isotope below has VASP's error in a for the worst test with s-like spin, and for the worst with pure p or d spin, whose a comes from polarisation alone, where there was such a test. Those errors are percentages of the all-electron HSE06 value, and a positive one lies on the side away from zero. With p or d spin, much of r²SCAN's and PBEsol's difference from HSE06 in a is this error in the core's treatment, so b and the atoms' spins compare the functionals more fairly. The field gradients weren't tested in that way. Quadrupole couplings of B, Zn, Ga, Ge and In may be somewhat off. Searching 47 defects again, with three times the random moves, found a state that was over 0.1 eV lower at 5 of their 154 stable charges (3%), all in oxides.", "definitions": "Couplings are for H = S·A·I, with the state's whole spin S, and include the sign of the isotope's magnetic moment. The isotropic part a is the contact term. The axial part b is half of the dipolar principal value of largest size, so an axial tensor has a + 2b along its axis and a − b across it. At g = 2, 28.0 MHz splits a line by 1 mT. Vzz is the electric field gradient's principal value of largest size, and η is |Vxx − Vyy|/|Vzz|. In the methods other than HSE06, b and Vzz are from the principal values whose axes lie nearest to HSE06's. An atom's spin is the net spin, in electrons, of all the space that is nearer to it than to any other atom, so a vacancy's is shared among its neighbours. The parts by angular momentum are those within its PAW sphere, which misses much of a diffuse orbital and can take in some of a neighbour's. Places are in Å from the defect's middle. They and the axes are in the Cartesian frame of the primitive cell below. A small v is a vacancy.", "notes": ["In PBEsol and PBEsol on the mesh a level is partly filled, or a filled one lies above an empty one, so there the state isn't a gapped ground state at this spin.", "Spin lies in the d shell of Mo. Except in high-spin d⁵ and octahedral d³, the missing orbital term can change its couplings by up to a factor of three, or even their sign."], "structure_in_HSE06": {"in_words": "One Mo lies on a 6-fold site of Ge, with 6 O at 2.04 Å.", "atoms_as_element_x_y_z_spin": ["Mo 0.00 0.00 0.00 2.37", "O -1.44 -1.44 0.00 0.08", "O 0.90 -0.90 1.59 0.08", "O 1.44 1.44 0.00 0.08", "O -0.90 0.90 1.59 0.08", "O 0.90 -0.90 -1.59 0.08", "O -0.90 0.90 -1.59 0.08"]}, "spin_on_all_atoms_by_element": {"HSE06": {"Ge": 0.07, "Mo": 2.37, "O": 0.56}, "DD-PBE0": {"Ge": 0.07, "Mo": 2.37, "O": 0.56}, "r²SCAN": {"Ge": 0.08, "Mo": 2.33, "O": 0.59}, "PBEsol": {"Ge": 0.24, "Mo": 2.04, "O": 0.73}, "PBEsol on the mesh": {"Ge": 0.23, "Mo": 2.05, "O": 0.72}}, "isotopes": {"⁹⁵Mo": {"I": "5/2", "γ/2π_MHz/T": -2.788, "Q_barn": -0.022, "natural_abundance_percent": 15.92, "tests_on_radicals": {"with pure d spin": {"all_electron_a_in_HSE06_MHz": 182, "VASP's_error_percent": {"HSE06": -7, "r²SCAN": -14, "PBEsol": -7}}}}, "⁷³Ge": {"I": "9/2", "γ/2π_MHz/T": -1.49, "Q_barn": -0.19, "natural_abundance_percent": 7.73, "tests_on_radicals": {"with s-like spin": {"all_electron_a_in_HSE06_MHz": -209, "VASP's_error_percent": {"HSE06": -3, "r²SCAN": -4, "PBEsol": 0}}, "with pure p spin": {"all_electron_a_in_HSE06_MHz": -60.2, "VASP's_error_percent": {"HSE06": -12, "r²SCAN": -18, "PBEsol": 1}}, "VASP's_error_in_b_in_HSE06_percent": -1}}, "¹⁷O": {"I": "5/2", "γ/2π_MHz/T": -5.774, "Q_barn": -0.0256, "natural_abundance_percent": 0.038, "tests_on_radicals": {"with s-like spin": {"all_electron_a_in_HSE06_MHz": -275, "VASP's_error_percent": {"HSE06": 3, "r²SCAN": 15, "PBEsol": 6}}, "with pure p spin": {"all_electron_a_in_HSE06_MHz": -58.8, "VASP's_error_percent": {"HSE06": 5, "r²SCAN": 69, "PBEsol": 19}}, "VASP's_error_in_b_in_HSE06_percent": 2}}}, "about_the_shells": "No symmetry was imposed on the runs. The approximate point group has those of the crystal's operations that keep the nearby atoms within 0.07 Å (0.2 Å in a flexible network, if its bonds match), and the main spins and their couplings within 15%, in HSE06 or on a mesh if one was run. Spins and tensors are averaged over it, since the supercell and its k-point often have less symmetry than the defect. Where they split like nuclei by more than that, the group found is too low. A shell is the nuclei of one element that lie about as far from the defect's middle and whose principal values match within about 5% of the largest, by symmetry or by chance. Its values are their mean, and its place, neighbours and axis are those of one of them. Only the defect's own atoms, those with the most spin and the most strongly coupled are given, and none that lies nearly as close to the defect's image in the next cell. The values are for one frozen structure, whose spin can be gathered on fewer atoms than ESR finds. A real centre that hops or tunnels between like distortions shows their average, and one on another of the host's sites may differ.", "approximate_point_group": "D2h", "shells": [{"nucleus": "⁹⁵Mo", "count": 1, "role": "the defect's own and the one with the most spin in HSE06", "place_Å": "0.00 0.00 0.00", "neighbours": "6 O at 2.04 Å", "spin_on_each_atom": {"HSE06": 2.374, "DD-PBE0": 2.373, "r²SCAN": 2.332, "PBEsol": 2.036, "PBEsol on the mesh": 2.05}, "spin_in_its_sphere_in_HSE06": {"s": 0.01, "p": -0.003, "d": 2.162, "f": 0.002}, "isotropic_a_MHz": {"HSE06": 88.2, "DD-PBE0": 91.3, "r²SCAN": 84.6, "PBEsol": 49.7, "PBEsol on the mesh": 50.4}, "core's_part_of_a_in_HSE06_MHz": 16.6, "axial_b_MHz": {"HSE06": 1.61, "DD-PBE0": 1.6, "r²SCAN": 1.48, "PBEsol": -1.23, "PBEsol on the mesh": -0.95}, "principal_values_in_HSE06_MHz": [91.4, 86.7, 86.5], "axis_of_b_in_HSE06": "0.00 0.00 1.00", "quadrupole_coupling_eQVzz/h_MHz": {"HSE06": -2.75, "DD-PBE0": -2.75, "r²SCAN": -2.76, "PBEsol": -3.89, "PBEsol on the mesh": -3.72}, "η_in_HSE06": 0.29}, {"nucleus": "⁷³Ge", "count": 2, "place_Å": "0.00 0.00 2.91", "from_the_nearest_atom_with_the_most_spin_Å": 2.91, "neighbours": "6 O at 1.83 to 1.93 Å", "spin_on_each_atom": {"HSE06": 0.011, "DD-PBE0": 0.011, "r²SCAN": 0.012, "PBEsol": 0.015, "PBEsol on the mesh": 0.015}, "spin_in_its_sphere_in_HSE06": {"s": 0.011, "p": 0.001, "d": 0.001}, "isotropic_a_MHz": {"HSE06": -13.0, "DD-PBE0": -13.0, "r²SCAN": -15.4, "PBEsol": -18.7, "PBEsol on the mesh": -18.8}, "axial_b_MHz": {"HSE06": -0.12, "DD-PBE0": -0.12, "r²SCAN": -0.1, "PBEsol": -0.12, "PBEsol on the mesh": -0.12}, "principal_values_in_HSE06_MHz": [-13.3, -12.9, -12.9], "axis_of_b_in_HSE06": "0.00 0.00 1.00", "quadrupole_coupling_eQVzz/h_MHz": {"HSE06": -29.2, "DD-PBE0": -29.2, "r²SCAN": -27.1, "PBEsol": -25.0, "PBEsol on the mesh": -24.8}, "η_in_HSE06": 0.21}, {"nucleus": "¹⁷O", "count": 2, "place_Å": "-1.44 -1.44 0.00", "from_the_nearest_atom_with_the_most_spin_Å": 2.04, "neighbours": "2 Ge at 1.82 Å and 1 Mo at 2.04 Å", "spin_on_each_atom": {"HSE06": 0.077, "DD-PBE0": 0.077, "r²SCAN": 0.078, "PBEsol": 0.066, "PBEsol on the mesh": 0.067}, "spin_in_its_sphere_in_HSE06": {"s": -0.001, "p": 0.011}, "isotropic_a_MHz": {"HSE06": 4.03, "DD-PBE0": 3.91, "r²SCAN": 0.92, "PBEsol": 2.04, "PBEsol on the mesh": 2.04}, "core's_part_of_a_in_HSE06_MHz": 0.89, "axial_b_MHz": {"HSE06": -1.54, "DD-PBE0": -1.54, "r²SCAN": -1.59, "PBEsol": -1.05, "PBEsol on the mesh": -1.04}, "principal_values_in_HSE06_MHz": [5.65, 5.49, 0.94], "axis_of_b_in_HSE06": "0.71 -0.71 0.00", "quadrupole_coupling_eQVzz/h_MHz": {"HSE06": 6.88, "DD-PBE0": 6.86, "r²SCAN": 6.66, "PBEsol": 6.15, "PBEsol on the mesh": 6.21}, "η_in_HSE06": 0.6}, {"nucleus": "⁷³Ge", "count": 4, "place_Å": "-2.23 -2.23 1.44", "from_the_nearest_atom_with_the_most_spin_Å": 3.47, "neighbours": "6 O at 1.82 to 1.92 Å", "spin_on_each_atom": {"HSE06": 0.006, "DD-PBE0": 0.006, "r²SCAN": 0.007, "PBEsol": 0.01, "PBEsol on the mesh": 0.01}, "spin_in_its_sphere_in_HSE06": {"s": 0.004, "p": 0.002, "d": 0.001}, "isotropic_a_MHz": {"HSE06": -5.1, "DD-PBE0": -5.08, "r²SCAN": -6.78, "PBEsol": -10.5, "PBEsol on the mesh": -11.1}, "axial_b_MHz": {"HSE06": -0.14, "DD-PBE0": -0.14, "r²SCAN": -0.14, "PBEsol": -0.13, "PBEsol on the mesh": -0.13}, "principal_values_in_HSE06_MHz": [-5.38, -4.97, -4.94], "axis_of_b_in_HSE06": "-0.56 -0.56 0.61", "quadrupole_coupling_eQVzz/h_MHz": {"HSE06": 29.5, "DD-PBE0": 29.6, "r²SCAN": 27.7, "PBEsol": 25.2, "PBEsol on the mesh": 25.5}, "η_in_HSE06": 0.46}, {"nucleus": "¹⁷O", "count": 4, "place_Å": "0.90 -0.90 1.59", "from_the_nearest_atom_with_the_most_spin_Å": 2.04, "neighbours": "2 Ge at 1.83 to 1.84 Å and 1 Mo at 2.04 Å", "spin_on_each_atom": {"HSE06": 0.083, "DD-PBE0": 0.083, "r²SCAN": 0.086, "PBEsol": 0.088, "PBEsol on the mesh": 0.088}, "spin_in_its_sphere_in_HSE06": {"s": -0.001, "p": 0.018}, "isotropic_a_MHz": {"HSE06": 2.17, "DD-PBE0": 2.1, "r²SCAN": -0.77, "PBEsol": 0.79, "PBEsol on the mesh": 0.71}, "core's_part_of_a_in_HSE06_MHz": 1.29, "axial_b_MHz": {"HSE06": -2.2, "DD-PBE0": -2.2, "r²SCAN": -2.24, "PBEsol": -2.28, "PBEsol on the mesh": -2.31}, "principal_values_in_HSE06_MHz": [5.04, 3.7, -2.23], "axis_of_b_in_HSE06": "0.71 0.71 0.00", "quadrupole_coupling_eQVzz/h_MHz": {"HSE06": -6.65, "DD-PBE0": -6.64, "r²SCAN": -6.49, "PBEsol": -5.98, "PBEsol on the mesh": -6.01}, "η_in_HSE06": 0.98}, {"nucleus": "⁷³Ge", "count": 4, "place_Å": "2.20 -2.20 1.46", "from_the_nearest_atom_with_the_most_spin_Å": 3.43, "neighbours": "6 O at 1.84 to 1.92 Å", "spin_on_each_atom": {"HSE06": 0.005, "DD-PBE0": 0.005, "r²SCAN": 0.006, "PBEsol": 0.009, "PBEsol on the mesh": 0.009}, "spin_in_its_sphere_in_HSE06": {"s": 0.004, "p": 0.002, "d": 0.001}, "isotropic_a_MHz": {"HSE06": -4.57, "DD-PBE0": -4.57, "r²SCAN": -5.55, "PBEsol": -9.58, "PBEsol on the mesh": -9.66}, "axial_b_MHz": {"HSE06": -0.12, "DD-PBE0": -0.13, "r²SCAN": -0.12, "PBEsol": -0.13, "PBEsol on the mesh": -0.12}, "principal_values_in_HSE06_MHz": [-4.82, -4.46, -4.43], "axis_of_b_in_HSE06": "0.70 -0.70 0.18", "quadrupole_coupling_eQVzz/h_MHz": {"HSE06": 10.8, "DD-PBE0": 10.8, "r²SCAN": 10.1, "PBEsol": 10.4, "PBEsol on the mesh": 10.6}, "η_in_HSE06": 0.75}, {"nucleus": "¹⁷O", "count": 4, "place_Å": "1.37 1.37 2.88", "from_the_nearest_atom_with_the_most_spin_Å": 3.47, "neighbours": "3 Ge at 1.85 to 1.93 Å", "spin_on_each_atom": {"HSE06": 0.003, "DD-PBE0": 0.003, "r²SCAN": 0.003, "PBEsol": 0.006, "PBEsol on the mesh": 0.006}, "spin_in_its_sphere_in_HSE06": {"p": 0.002}, "isotropic_a_MHz": {"HSE06": -1.39, "DD-PBE0": -1.38, "r²SCAN": -1.85, "PBEsol": -4.33, "PBEsol on the mesh": -4.5}, "core's_part_of_a_in_HSE06_MHz": 0.08, "axial_b_MHz": {"HSE06": -0.21, "DD-PBE0": -0.21, "r²SCAN": -0.2, "PBEsol": -0.18, "PBEsol on the mesh": -0.19}, "principal_values_in_HSE06_MHz": [-1.81, -1.28, -1.08], "axis_of_b_in_HSE06": "0.48 0.48 0.74", "quadrupole_coupling_eQVzz/h_MHz": {"HSE06": 7.99, "DD-PBE0": 7.98, "r²SCAN": 7.82, "PBEsol": 7.78, "PBEsol on the mesh": 7.79}, "η_in_HSE06": 0.01}, {"nucleus": "¹⁷O", "count": 8, "place_Å": "-3.57 -0.86 1.44", "from_the_nearest_atom_with_the_most_spin_Å": 3.94, "neighbours": "3 Ge at 1.87 to 1.92 Å", "spin_on_each_atom": {"HSE06": 0.002, "DD-PBE0": 0.002, "r²SCAN": 0.002, "PBEsol": 0.004, "PBEsol on the mesh": 0.004}, "spin_in_its_sphere_in_HSE06": {"p": 0.001}, "isotropic_a_MHz": {"HSE06": -0.98, "DD-PBE0": -0.98, "r²SCAN": -1.29, "PBEsol": -3.79, "PBEsol on the mesh": -3.83}, "core's_part_of_a_in_HSE06_MHz": 0.04, "axial_b_MHz": {"HSE06": -0.2, "DD-PBE0": -0.2, "r²SCAN": -0.2, "PBEsol": -0.21, "PBEsol on the mesh": -0.17}, "principal_values_in_HSE06_MHz": [-1.39, -0.81, -0.75], "axis_of_b_in_HSE06": "0.95 0.06 -0.32", "quadrupole_coupling_eQVzz/h_MHz": {"HSE06": 7.98, "DD-PBE0": 7.96, "r²SCAN": 7.8, "PBEsol": 7.73, "PBEsol on the mesh": 7.72}, "η_in_HSE06": 0.04}], "agreement_between_methods": {"about": "Each is against HSE06. The overlap is 1 − Σ|s − s′|/Σ(|s| + |s′|) over all atoms, and is 1 where their spins are the same. The counts and the mean are over the shells above that have a principal value of 5 MHz or more in HSE06, and the mean is of the changes' sizes, in the principal value whose axis lies nearest to that of HSE06's largest. DD-PBE0 has nearly HSE06's share of exact exchange in this host, so their agreement is little test.", "DD-PBE0": {"overlap_of_the_atoms'_spins": 1.0, "shells_with_the_same_sign_of_a": "5 of 5", "same_strongest_shell": true, "mean_change_in_the_largest_principal_value_percent": 2}, "r²SCAN": {"overlap_of_the_atoms'_spins": 0.99, "shells_with_the_same_sign_of_a": "4 of 5", "same_strongest_shell": true, "mean_change_in_the_largest_principal_value_percent": 35}, "PBEsol": {"overlap_of_the_atoms'_spins": 0.88, "shells_with_the_same_sign_of_a": "5 of 5", "same_strongest_shell": true, "mean_change_in_the_largest_principal_value_percent": 52}}, "host_crystal": {"space_group": "P4_2/mnm", "primitive_cell_Å": ["0.0000 0.0000 2.8701", "4.4116 0.0000 0.0000", "0.0000 4.4116 0.0000"], "supercell_matrix": [[3, 0, 2], [-3, 2, 0], [-3, 0, 2]], "nearest_image_Å": 12.3}, "run_times": ["a rough start in PBEsol or PBEsol+U, an HSE06 relaxation, and the couplings in HSE06 and then in the three other methods, and in PBEsol on a mesh, in VASP (144 atoms): 21,745 s on 16 vCPUs (Intel Xeon)."]}